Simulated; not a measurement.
{"material": "amorphous SiO₂/largely crystalline HfO₂ with an oxide layer of 75% Sr and 25% Ti", "family": "dipole layers between amorphous silica and largely crystalline hafnia", "design": {"dopant": "Ti", "codopant": "Sr", "share": 75}, "added_cations_1e14_per_cm2": {"Sr": 5.44, "Ti": 1.81}, "method": "Learned potentials made this structure. NEP89 quenched the two films, and PET-MAD relaxed them, and then, with every mass set to 25 u, melted the middle of the stack at 5000 K, held it at 3200 K for 4.5 ps, cooled it to 1400 K in 9 ps and then to 100 K, and relaxed it. r²SCAN at 500 eV (PAW, Γ point, dipole correction) then relaxed it for up to 12 steps, towards 0.12 eV/Å. Atoms tagged 0 stayed where the potentials put them, and those tagged 2 moved as one body. The undoped stacks' and crystalline oxides' values were calculated beforehand in the DFT code, with the same PAW files. A threshold shift is the vacuum step of a blank, which is the same stack with a layer of HfO₂, less this stack's.", "check_against_measurements": "This method missed its check: for six elements, differences between mean shifts were 0.32 V off, where 0.25 was allowed and predicting no change gives 0.44. That supports a large change's direction, and not its size. The other quantities are unchecked. Measured with Sr alone, in other stacks: the most negative of five caps of unknown dose (Kirsch et al., Applied Physics Letters, 2008), whose shifts were 0.25 to 0.6 V in size (Sivasubramani et al., VLSI Symposium 2007). Measured with Ti alone, in other stacks: about +0.25 V for 1 nm of its oxide (Maeng et al., Applied Physics Letters 96, 082905, 2010).", "limits": "There is no silicon channel, gate metal or fixed charge, and the layer was put at the interface by hand. The potentials have no explicit long-range electrostatics. PET-MAD's energies favour large dipoles more than r²SCAN's do, so it probably exaggerates differences between layers. The slab's free faces can set its gap. The melt's height is fixed by an assumed volume for each oxide, which the added thickness mostly repeats.", "note": "This is one small glass. Its step scatters from glass to glass by 0.6 to 1.2 V, depending on the layer, so only the mean of many is a prediction. A state's shares are as the DFT code divides it among the atoms, and another division would give other shares.", "zero_of_the_shifts": "The blank only adds HfO₂ to HfO₂, which should shift nothing, yet its vacuum step lies 0.26 ± 0.05 V from that of the stack with no layer, for an unknown cause. So the zero of these shifts is unsure by about that much, and those from the blank were mostly more negative than the measured ones.", "threshold_shift_of_all_cells_V": {"mean": -0.927, "standard_error": 0.08, "cells": 128, "mean_from_the_stack_with_no_layer": -0.662}, "r2SCAN": {"vacuum_step_hafnia_less_silica_eV": -0.213, "slab_gap_eV": 3.826, "highest_filled_state_shares": {"O": 0.95, "Si": 0.0, "Hf": 0.05, "Sr": 0.0, "Ti": 0.0}, "lowest_empty_state_shares": {"O": 0.24, "Si": 0.01, "Hf": 0.04, "Sr": 0.01, "Ti": 0.71}, "threshold_shift_V": -1.395, "largest_force_left_eV_per_angstrom": 0.124, "dopants": {"Sr": {"effective_coordination_number": 4.94, "oxygen_bond_angstrom": 2.49, "share_of_its_oxygens_on_Si": 0.62, "share_of_its_oxygens_on_Hf": 0.38}, "Ti": {"effective_coordination_number": 4.17, "oxygen_bond_angstrom": 1.839, "share_of_its_oxygens_on_Si": 0.22, "share_of_its_oxygens_on_Hf": 0.56}}, "Si_O_Si_bridges": 43, "oxygens_on_one_Si": 10, "O_O_bonds": 0}, "structure_from_the_learned_potentials": {"cell_angstrom": [10.5, 10.5, 29.0], "elements": "O O O Si O Si O Si O O O Si Si O Si O Si O O Si O O O Si Si O O O Si Si O Si O Si O Si O Si O Si O O Si O Si O O O O Si O O O O O O O O O O Si O Si O Si O O O O O Si O Hf Hf O Hf O O O O O O Hf O Hf Hf O Hf O Hf O O O O O Hf Hf Hf O O Hf O Hf O O O O Hf Hf O O O Hf O O O Hf O O Hf O O O Hf O O O O O O Hf O Hf O O O Hf O O Hf O O Hf O Sr O Sr O O O Sr Ti O Sr O O Sr O Ti O Sr O", "tags": "111010011010001111101001000000111001010101100100101101010011110010001110222112122122121111221112111212121121212122121122212221212111212212121221111111111111111111", "positions_angstrom": [[2.291, 5.272, 9.725], [6.116, 1.943, 13.393], [4.473, 0.161, 9.749], [3.048, 6.274, 8.47], [5.712, 5.755, 9.865], [3.704, 4.766, 6.005], [3.866, 1.414, 7.516], [6.79, 2.001, 11.918], [0.481, 8.875, 12.183], [5.513, 8.206, 5.391], [7.002, 5.43, 12.174], [8.765, 9.824, 6.323], [5.03, 0.634, 8.332], [2.208, 0.648, 5.567], [3.257, 0.224, 10.849], [6.694, 0.488, 11.296], [5.695, 7.239, 9.078], [8.386, 9.068, 11.627], [8.819, 1.725, 9.738], [8.962, 6.721, 6.514], [0.875, 5.723, 14.251], [8.94, 5.704, 7.794], [10.147, 10.12, 5.479], [1.896, 8.255, 11.564], [7.987, 1.631, 8.31], [7.657, 6.452, 5.544], [0.04, 3.918, 8.951], [5.44, 9.821, 7.441], [5.764, 9.775, 5.834], [8.961, 4.293, 8.591], [3.098, 9.36, 11.759], [6.766, 9.275, 11.42], [1.919, 0.337, 9.894], [3.611, 1.467, 5.915], [2.461, 5.691, 5.402], [6.492, 2.391, 14.979], [8.666, 0.412, 7.513], [9.602, 2.126, 11.119], [1.766, 6.825, 7.649], [1.116, 9.601, 9.182], [6.324, 6.992, 7.588], [8.071, 4.495, 9.92], [2.384, 5.859, 13.633], [6.371, 1.542, 8.383], [6.106, 6.777, 5.982], [10.074, 0.724, 11.806], [8.414, 3.063, 7.661], [5.112, 5.533, 5.579], [1.732, 8.248, 9.92], [1.471, 6.856, 6.04], [6.344, 8.415, 10.014], [10.093, 9.608, 9.727], [4.819, 0.511, 5.239], [2.32, 6.987, 12.402], [8.879, 8.308, 6.919], [6.066, 3.225, 11.001], [3.632, 4.993, 7.626], [3.628, 3.132, 5.593], [3.544, 1.355, 11.902], [0.288, 3.29, 11.232], [9.826, 9.682, 11.32], [5.966, 8.786, 12.683], [1.202, 9.896, 5.985], [1.726, 8.403, 5.506], [6.718, 4.793, 10.769], [1.096, 9.805, 7.59], [4.09, 7.516, 8.669], [7.354, 10.024, 5.506], [8.334, 2.59, 12.08], [3.456, 6.452, 14.74], [0.714, 4.768, 10.171], [10.402, 6.494, 5.773], [4.117, 9.464, 23.327], [9.374, 9.459, 23.339], [5.264, 0.711, 23.761], [3.049, 9.336, 19.627], [1.675, 4.25, 20.143], [0.337, 2.459, 21.943], [0.371, 7.691, 16.299], [5.589, 5.963, 21.942], [5.26, 4.213, 23.756], [1.742, 9.425, 18.101], [4.113, 5.96, 23.327], [8.12, 2.459, 21.756], [10.068, 5.938, 15.832], [1.455, 0.711, 22.225], [6.993, 4.128, 20.042], [0.352, 7.75, 18.359], [9.579, 0.667, 19.989], [3.038, 6.07, 19.544], [0.34, 9.46, 21.944], [8.115, 5.962, 21.756], [9.768, 9.509, 18.134], [9.454, 4.302, 19.853], [4.29, 7.687, 19.967], [1.449, 7.709, 22.221], [5.994, 0.675, 17.925], [3.091, 2.666, 19.619], [10.204, 3.919, 16.357], [2.823, 0.715, 23.7], [0.499, 0.656, 18.479], [0.017, 7.705, 23.754], [5.676, 7.859, 18.368], [5.259, 7.711, 23.758], [2.007, 0.69, 20.034], [6.957, 0.741, 19.978], [8.078, 0.711, 23.718], [8.164, 5.963, 19.562], [4.114, 2.46, 23.329], [1.753, 2.551, 18.17], [2.862, 5.957, 21.738], [6.938, 7.782, 20.104], [1.451, 4.209, 22.222], [2.868, 9.472, 21.74], [3.85, 6.895, 17.711], [5.595, 9.464, 21.948], [8.284, 2.47, 19.698], [8.119, 2.206, 15.06], [2.82, 4.212, 23.696], [9.371, 2.456, 23.339], [0.334, 5.958, 21.939], [1.682, 7.748, 20.054], [8.074, 7.711, 23.713], [6.705, 4.211, 22.238], [0.016, 4.208, 23.757], [6.782, 6.192, 18.082], [2.867, 2.458, 21.738], [10.491, 5.94, 10.89], [2.82, 7.713, 23.69], [9.818, 2.411, 18.342], [8.368, 9.463, 19.634], [7.076, 9.411, 18.028], [9.369, 5.957, 23.338], [5.76, 1.209, 15.887], [8.073, 4.21, 23.712], [8.123, 9.468, 21.757], [0.409, 4.221, 18.49], [0.021, 0.708, 23.76], [10.432, 0.978, 16.376], [6.709, 0.712, 22.242], [4.086, 4.42, 19.387], [5.594, 2.461, 21.949], [6.704, 7.712, 22.239], [4.662, 1.926, 18.672], [3.585, 3.558, 11.152], [2.885, 9.222, 15.252], [6.153, 6.272, 14.299], [2.972, 4.534, 13.028], [5.371, 8.092, 16.032], [9.424, 7.647, 19.816], [4.603, 10.32, 13.925], [3.633, 7.774, 16.026], [4.549, 9.736, 18.354], [5.707, 4.098, 17.708], [9.54, 5.97, 17.891], [1.524, 5.913, 18.16], [9.349, 5.055, 12.739], [7.483, 2.207, 17.746], [9.252, 2.327, 16.496], [6.042, 3.882, 15.286], [0.579, 9.593, 15.001], [8.542, 6.17, 14.749]]}, "structure_after_r2SCAN": {"cell_angstrom": [10.5, 10.5, 29.0], "elements": "O O O Si O Si O Si O O O Si Si O Si O Si O O Si O O O Si Si O O O Si Si O Si O Si O Si O Si O Si O O Si O Si O O O O Si O O O O O O O O O O Si O Si O Si O O O O O Si O Hf Hf O Hf O O O O O O Hf O Hf Hf O Hf O Hf O O O O O Hf Hf Hf O O Hf O Hf O O O O Hf Hf O O O Hf O O O Hf O O Hf O O O Hf O O O O O O Hf O Hf O O O Hf O O Hf O O Hf O Sr O Sr O O O Sr Ti O Sr O O Sr O Ti O Sr O", "tags": "111010011010001111101001000000111001010101100100101101010011110010001110222112122122121111221112111212121121212122121122212221212111212212121221111111111111111111", "positions_angstrom": [[2.303, 5.273, 9.753], [5.948, 2.381, 13.194], [4.44, 0.198, 9.749], [3.048, 6.274, 8.47], [5.74, 5.876, 9.87], [3.704, 4.766, 6.005], [3.866, 1.414, 7.516], [6.743, 2.186, 11.794], [0.444, 8.904, 12.125], [5.513, 8.206, 5.391], [6.958, 5.428, 12.158], [8.765, 9.824, 6.323], [5.03, 0.634, 8.332], [2.208, 0.648, 5.567], [3.191, 0.432, 10.794], [6.628, 0.638, 11.288], [5.692, 7.317, 9.054], [8.309, 9.182, 11.568], [8.814, 1.717, 9.737], [8.962, 6.721, 6.514], [0.707, 6.579, 14.198], [8.94, 5.704, 7.794], [10.147, 10.12, 5.479], [1.908, 8.415, 11.53], [7.987, 1.631, 8.31], [7.657, 6.452, 5.544], [0.04, 3.918, 8.951], [5.44, 9.821, 7.441], [5.764, 9.775, 5.834], [8.961, 4.293, 8.591], [3.003, 9.613, 11.76], [6.705, 9.43, 11.329], [1.864, 0.499, 9.827], [3.611, 1.467, 5.915], [2.461, 5.691, 5.402], [6.229, 3.097, 14.714], [8.666, 0.412, 7.513], [9.591, 2.149, 11.114], [1.766, 6.825, 7.649], [1.101, 9.708, 9.179], [6.324, 6.992, 7.588], [8.1, 4.559, 9.908], [2.182, 6.223, 13.636], [6.371, 1.542, 8.383], [6.106, 6.777, 5.982], [10.027, 0.757, 11.863], [8.414, 3.063, 7.661], [5.112, 5.533, 5.579], [1.765, 8.384, 9.89], [1.471, 6.856, 6.04], [6.328, 8.547, 9.929], [10.075, 9.694, 9.72], [4.819, 0.511, 5.239], [2.443, 7.103, 12.233], [8.879, 8.308, 6.919], [6.057, 3.327, 10.793], [3.632, 4.993, 7.626], [3.628, 3.132, 5.593], [3.478, 1.624, 11.778], [0.308, 3.253, 11.221], [9.789, 9.722, 11.31], [5.84, 8.956, 12.551], [1.202, 9.896, 5.985], [1.726, 8.403, 5.506], [6.736, 4.87, 10.709], [1.096, 9.805, 7.59], [4.09, 7.516, 8.669], [7.354, 10.024, 5.506], [8.306, 2.665, 12.016], [3.372, 6.811, 14.619], [0.717, 4.723, 10.215], [10.402, 6.494, 5.773], [3.812, 10.532, 23.048], [9.069, 10.527, 23.061], [4.959, 1.779, 23.482], [2.732, 10.383, 19.332], [1.375, 5.336, 19.847], [0.033, 3.527, 21.664], [-0.134, 8.804, 16.003], [5.284, 7.031, 21.664], [4.955, 5.282, 23.478], [1.439, 10.493, 17.786], [3.808, 7.028, 23.048], [7.815, 3.527, 21.478], [9.779, 6.963, 15.573], [1.15, 1.779, 21.946], [6.691, 5.184, 19.759], [0.028, 8.816, 18.059], [9.271, 1.746, 19.739], [2.732, 7.095, 19.27], [0.036, 10.529, 21.665], [7.81, 7.03, 21.477], [9.473, 10.59, 17.903], [9.171, 5.346, 19.6], [3.963, 8.731, 19.675], [1.145, 8.778, 21.942], [5.701, 1.679, 17.728], [2.791, 3.715, 19.341], [9.89, 4.911, 16.056], [2.519, 1.784, 23.421], [0.194, 1.726, 18.242], [-0.288, 8.773, 23.476], [5.417, 8.865, 18.145], [4.955, 8.779, 23.479], [1.714, 1.747, 19.747], [6.645, 1.796, 19.7], [7.773, 1.779, 23.439], [7.885, 6.988, 19.297], [3.81, 3.528, 23.05], [1.45, 3.622, 17.896], [2.558, 7.025, 21.459], [6.632, 8.825, 19.838], [1.146, 5.277, 21.943], [2.564, 10.54, 21.461], [3.71, 7.728, 17.468], [5.29, 10.532, 21.669], [7.97, 3.544, 19.425], [7.865, 3.188, 14.766], [2.515, 5.28, 23.417], [9.067, 3.524, 23.06], [0.03, 7.026, 21.66], [1.375, 8.808, 19.747], [7.77, 8.78, 23.434], [6.4, 5.28, 21.96], [-0.288, 5.276, 23.478], [6.525, 7.21, 17.816], [2.562, 3.527, 21.46], [10.483, 5.865, 10.973], [2.516, 8.781, 23.411], [9.516, 3.476, 18.088], [8.079, 10.516, 19.376], [6.791, 10.415, 17.773], [9.064, 7.025, 23.059], [5.606, 1.907, 15.662], [7.769, 5.278, 23.434], [7.819, 10.537, 21.478], [0.117, 5.281, 18.215], [-0.284, 1.776, 23.481], [10.161, 2.02, 16.139], [6.404, 1.78, 21.963], [3.8, 5.449, 19.144], [5.289, 3.529, 21.67], [6.4, 8.78, 21.96], [4.323, 2.964, 18.339], [3.686, 3.928, 11.641], [2.685, 9.728, 14.945], [6.014, 6.875, 13.94], [2.352, 4.701, 13.278], [5.167, 8.834, 15.611], [9.12, 8.695, 19.524], [4.663, 10.677, 13.88], [3.483, 8.319, 15.709], [4.264, 10.731, 18.073], [5.35, 5.152, 17.376], [9.264, 6.973, 17.63], [1.25, 6.985, 17.811], [9.311, 5.106, 12.915], [7.174, 3.256, 17.459], [8.953, 3.344, 16.263], [5.575, 4.528, 14.911], [0.539, 10.66, 14.83], [8.322, 6.851, 14.4]]}, "run_times": ["melt and quench of 2 cells with the learned potential PET-MAD, 64 runs (162 atoms): 2,042 to 5,028 s each on 4 vCPUs (AMD EPYC, Intel Xeon).", "r²SCAN relaxation, 128 runs (162 atoms): 118 to 1,230 s each on 16 vCPUs (AMD EPYC, Intel Xeon).", "HSE06 single point, 4 runs (162 atoms): 370 to 527 s each on 16 vCPUs (AMD EPYC)."]}